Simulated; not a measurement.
{"reaction": "MoI5 → MoI4 + I", "what": "Loss of I from molybdenum pentaiodide as a radical, in the gas", "about": "Each species is calculated as one uncharged molecule in vacuum, in its lowest form found, whatever its form in a real solid, liquid or vapour. Molecules are chosen to fill series, and some have never been made.", "series": ["Loss of I from MI5 as a radical, in the gas", "Loss of X from MoX5 as a radical, in the gas", "Loss of I from MoIₙ as a radical, in the gas"], "method": {"program": "The DFT code, in Gaussian basis sets, with all electrons and scalar relativity (X2C).", "structures": "Shapes, conformers and spins were searched with the learned potential OrbMol-v2. The lowest few of each spin were then relaxed in PBE0-D3(BJ), which also gave the harmonic vibrations. That used x2c-TZVPPall on C and H, and the energies' basis on other atoms.", "energies": "Single points on those structures, each with a search for lower electronic states, in x2c-TZVPPall (quadruple zeta from K on) with added diffuse functions, and with no counterpoise correction. Open shells are unrestricted, and so is a singlet where that lowers it. Each species has the spin that is lowest in ωB97M-V, which is the main method. ωB97M(2) is a double hybrid. Its second-order term can fail badly for a partly filled d shell, above all in the first row.", "CCSD(T)": "On restricted Hartree–Fock orbitals, in x2c-TZVPPall, plus MP2's change on going to x2c-QZVPPall with added diffuse functions. Hf to Hg instead have cc-pwCVTZ-PP and cc-pwCVQZ-PP, with core potentials. The valence is correlated, with any shells just under it, and the rest is frozen. It isn't extrapolated to a complete basis.", "thermal_terms": "An ideal gas at 1 bar, of rigid rotors with PBE0-D3(BJ)'s unscaled harmonic vibrations. The entropy of modes under about 100 cm⁻¹ is damped by Grimme's formula. Only one conformer counts, so entropies and free energies of floppy molecules are rough. All the methods share these terms, and the spin–orbit shift.", "charges_and_bond_orders": "Intrinsic charges and spin populations come from the DFT code's own form of intrinsic atomic orbitals, and bond orders are Wiberg–Mayer indices in similar orbitals.", "spin_orbit_coupling": "Its shift is that of self-consistent two-component PBE0, in a triple-zeta basis with spin–orbit core potentials on heavy atoms. A light degenerate radical has its first-order lowering instead, and a free F, Cl or Br atom has its hydride's shift plus that lowering (an atom's from the DFT code's built-in PBE atom)."}, "check_against_measurements": "On 30 measured transition metals' bond enthalpies (nearly all to F, Cl or methyl, and none of them to Zr or Hf), ωB97M-V is off by a mean of 18 kJ/mol (4.8%), and passes the marks that were set beforehand. Its changes between like molecules are 23% off, and 47 of the 49 clear ones have the right sign. The other methods' mean errors are PBE0-D3(BJ) 3.7%, r²SCAN-D4 6.2%, ωB97M(2) 5.3%, CCSD(T) 3.8% on 25. CCSD(T)'s leaves out 1 case with a free Cu atom or opposed spins, withheld by a rule made after this check showed that such values can be far off.", "check_of_the_search": "Of 139 random reactions that were searched again, with 2.5 times the effort and other random starts, 0 of 263 species and 2 of 32 saddles came out over 4 kJ/mol lower. The largest fall in a barrier was 41 kJ/mol (13%). The reaction enthalpies moved by a mean of 0.1 kJ/mol (0.04%). That leaves out 1 whose repeat hadn't ended.", "doubts": ["Some of these results are doubtful; see the notes after them."], "products_less_reactants": {"enthalpy_at_298_K_kJ_per_mol": {"ωB97M-V": 31.0, "PBE0-D3(BJ)": 67.6, "r²SCAN-D4": 69.5, "ωB97M(2)": 83.3, "CCSD(T)": 70.6}, "agreement": "The 5 values agree on its sign. They span 52 kJ/mol, or 169% of ωB97M-V's.", "its_parts_kJ_per_mol": {"ωB97M-V electronic energy": 54.7, "spin–orbit shift": -22.4, "PBE0-D3(BJ) zero-point energy": -1.9, "heating to 298 K": 0.6}, "PBE0-D3(BJ)_entropy_at_298_K_J_per_mol_K": 128, "ωB97M-V_Gibbs_energy_at_1_bar_kJ_per_mol": {"298 K": -7, "500 K": -34, "700 K": -60}, "D3(BJ)_dispersion's_part_of_PBE0's_value_kJ_per_mol": 18.8}, "the_broken_bond_in_PBE0-D3(BJ)": {"ligand": "I", "distances_Å": {"Mo–I": 2.642}, "bond_order": 0.98, "relaxed_force_constant_N_per_m": 131, "ligand's_intrinsic_charge_e": -0.16, "ligand's_Bader_charge_e": -0.28, "electronic_energy_to_part_the_unrelaxed_fragments_kJ_per_mol": 178, "their_relaxation_afterwards_kJ_per_mol": {"the rest": -86, "the ligand": 0}}, "ceilings_on_the_rate": {"method": "A rough ceiling, as no path was searched: the equilibrium constant, times the rate at which the two products would rejoin if every collision of hard spheres 5 Å across did so, and at most kT/h. A barrier to rejoining, a change of spin or the need to line up makes the real rate lower, perhaps by powers of ten. It's the forward rate alone, in the high-pressure limit, so a small molecule at a reactor's pressure can be far slower, and a surface far faster. The rates aren't checked against measurements, and an error of 10 kJ/mol changes one 8-fold at 300 °C. The methods share their entropies, whose error can be tenfold too, and isn't in the spread.", "200 °C": {"log10_of_the_rate_per_s": {"ωB97M-V": 12.9, "PBE0-D3(BJ)": 8.9, "r²SCAN-D4": 8.6, "ωB97M(2)": 7.1, "CCSD(T)": 8.5}, "spread_across_methods_in_powers_of_ten": 5.8, "in_ωB97M-V": {"set_by": "the products' parting", "ΔH_kJ_per_mol": 30, "log10_of_the_prefactor_of_exp(−ΔH/RT)_per_s": 16.2}}, "300 °C": {"log10_of_the_rate_per_s": {"ωB97M-V": 13.1, "PBE0-D3(BJ)": 10.1, "r²SCAN-D4": 10.0, "ωB97M(2)": 8.7, "CCSD(T)": 9.9}, "spread_across_methods_in_powers_of_ten": 4.4, "at the cap that kT/h sets": ["ωB97M-V"]}, "400 °C": {"log10_of_the_rate_per_s": {"ωB97M-V": 13.1, "PBE0-D3(BJ)": 11.0, "r²SCAN-D4": 10.9, "ωB97M(2)": 9.8, "CCSD(T)": 10.8}, "spread_across_methods_in_powers_of_ten": 3.3, "at the cap that kT/h sets": ["ωB97M-V"]}}, "species": [{"species": "MoI5", "name": "molybdenum pentaiodide", "formula": "I5Mo", "spin": "doublet", "⟨S²⟩_in_ωB97M-V": 0.79, "starts_relaxed": {"by the learned potential": 16, "by DFT, until clearly higher": 6}, "in_PBE0-D3(BJ)": {"bonds_to_the_centre": [{"ligand": "I", "count": 4, "distances_Å": {"Mo–I": 2.642}, "bond_order": 0.98, "relaxed_force_constant_N_per_m": 131, "ligand's_intrinsic_charge_e": -0.16}, {"ligand": "I", "count": 1, "distances_Å": {"Mo–I": 2.526}, "bond_order": 1.2, "relaxed_force_constant_N_per_m": 215, "ligand's_intrinsic_charge_e": 0.0}], "angles_degrees": {"I–Mo–I": [85, 106, 107, 147]}, "centre's_charge_e": {"intrinsic": 0.65, "Bader": 1.3}, "centre's_intrinsic_spin_population": 1.15, "dipole_moment_D": 2.0, "highest_filled_level_eV": -6.62, "orbital_gap_eV": 1.94, "zero_point_energy_kJ_per_mol": 9.2, "entropy_at_298_K_J_per_mol_K": 482, "strongest_harmonic_infrared_bands_[cm⁻¹,km/mol]": [[240, 101], [282, 30]], "atoms_Å": "Mo 0.000 0.000 0.000; I -1.737 -0.494 -1.929; I -1.848 -0.974 1.617; I 0.665 1.541 2.040; I 1.802 -1.761 -0.187; I 0.765 2.032 -1.505"}}, {"species": "MoI4", "name": "molybdenum tetraiodide", "formula": "I4Mo", "spin": "triplet", "⟨S²⟩_in_ωB97M-V": 2.028, "spins_tried": ["singlet", "triplet"], "electronic_energies_of_other_low_spins_over_this_one_kJ_per_mol": {"broken-symmetry singlet (a mixture of spins, with ⟨S²⟩ = 1.01 in ωB97M-V)": {"ωB97M-V": 30.4, "PBE0-D3(BJ)": 32.7, "r²SCAN-D4": 37.2, "ωB97M(2)": 27.2}}, "starts_relaxed": {"by the learned potential": 22, "by DFT, until clearly higher": 10}, "in_PBE0-D3(BJ)": {"bonds_to_the_centre": [{"ligand": "I", "count": 4, "distances_Å": {"Mo–I": 2.566}, "bond_order": 1.09, "relaxed_force_constant_N_per_m": 193, "ligand's_intrinsic_charge_e": -0.17}], "angles_degrees": {"I–Mo–I": [109, 110]}, "centre's_charge_e": {"intrinsic": 0.68, "Bader": 1.24}, "centre's_intrinsic_spin_population": 1.81, "dipole_moment_D": 0.0, "highest_filled_level_eV": -6.75, "orbital_gap_eV": 3.11, "zero_point_energy_kJ_per_mol": 7.3, "entropy_at_298_K_J_per_mol_K": 429, "strongest_harmonic_infrared_bands_[cm⁻¹,km/mol]": [[267, 116]], "atoms_Å": "Mo 0.000 0.000 0.000; I 0.612 -2.488 0.137; I 0.106 0.773 -2.445; I 1.658 1.369 1.400; I -2.376 0.349 0.904"}}, {"species": "I", "name": "iodine atom", "formula": "I", "smiles": "[I]", "spin": "doublet", "⟨S²⟩_in_ωB97M-V": 0.753}], "notes_on_the_results": {"doubts": ["ωB97M-V's reaction energy is 40 kJ/mol below CCSD(T)'s 94 (both electronic), so the main value is unsure."]}, "run_times": ["search over shapes, conformers and spins, with the learned potential OrbMol-v2, 2 runs (5 to 6 atoms): 17 to 19 s each on 4 vCPUs (AMD EPYC).", "PBE0-D3(BJ) relaxations and vibrations, in the DFT code, 2 runs (5 to 6 atoms): 4,663 to 6,518 s each on 8 vCPUs (AMD EPYC).", "single points in four functionals, with PBE0's charges and bond orders, in the DFT code, 3 runs (5 to 6 atoms): 234 to 618 s each on 8 vCPUs (AMD EPYC).", "PBE0-D3(BJ) relaxations and vibrations, in the DFT code (1 atoms): 6 s on 4 vCPUs (AMD EPYC).", "single points in four functionals, with PBE0's charges and bond orders, in the DFT code (1 atoms): 7 s on 4 vCPUs (AMD EPYC).", "PBE0 single points without and with spin–orbit coupling, in the DFT code (6 atoms): 252 s on 8 vCPUs (AMD EPYC).", "CCSD(T) in a triple-zeta basis, and MP2 in a quadruple-zeta one, in the DFT code (6 atoms): 270 s on one H200.", "PBE0 single points without and with spin–orbit coupling, in the DFT code, 2 runs (1 to 5 atoms): 4 to 157 s each on 4 vCPUs (AMD EPYC).", "CCSD(T) in a triple-zeta basis, and MP2 in a quadruple-zeta one, in the DFT code, in which at least one calculation stopped for want of memory (5 atoms): 712 s on 16 vCPUs (AMD EPYC).", "CCSD(T) in a triple-zeta basis, and MP2 in a quadruple-zeta one, in the DFT code (5 atoms): 1,129 s on 32 vCPUs (AMD EPYC).", "CCSD(T) in a triple-zeta basis, and MP2 in a quadruple-zeta one, in the DFT code (1 atoms): 5 s on 4 vCPUs (AMD EPYC).", "PBE0-D3(BJ) single points of the two unrelaxed fragments, in the DFT code (5 atoms): 60 s on 8 vCPUs (AMD EPYC)."]}